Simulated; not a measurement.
{"material": "amorphous Si₀.₉Ga₀.₁O₁.₄₂N₀.₃₅ on Si", "family": "amorphous insulators on silicon, germanium and other cubic channels", "design": {"channel": "Si", "host": "Si", "guest": "Ga", "share": 0.1, "nitrogen": 0.2}, "what": "one periodic stack of amorphous Si₀.₉Ga₀.₁O₁.₄₂N₀.₃₅ and Si(001), with two interfaces", "formula": "Ga5N21O82Si133", "method": "A stack is periodic, with two abrupt interfaces on Si(001), and has no native oxide, interlayer, hydrogen or fixed charge. The insulator has just enough extra anions to take the electrons of the faces' cut bonds. The insulator was melted and quenched between the faces by the learned potential PET-MAD, with every mass set to 25 u, under restraints that keep the channel whole, its back bonds free of anions, the anions apart and the film unpolarised. Then r²SCAN relaxed it for up to about eight steps at one k-point, with the channel's inner planes held, and lined up the two sides by the potentials at their atoms. The insulator's edges are medians over 5 cells of the glass alone, which PET-MAD quenched and r²SCAN relaxed. They are from PBE0 with 1/ε∞ of exact exchange, in one snapshot of PET-MAD's zero-point and 300 K vibrations. The channel's edges are HSE06's at r²SCAN's lattice, with the valence edge raised as spin–orbit coupling raises r²SCAN's. The code is our DFT code, but for the channel's lattice and spin–orbit shift and the glass's ε∞, which are VASP's.", "check_against_measurements": {"summary": "This method failed its check, against internal photoemission from one group on 12 channels and photoemission from seven groups on silicon. Between channels, a change in the insulator's conduction edge over the channel's valence edge was 0.68 eV off (root mean square), where 0.5 was allowed and predicting no change gives 0.70. A change of insulator was 0.69 eV off for electrons, against 0.64, and 0.87 for holes, against 0.92. Without silica, both were about twice as far off as predicting no change. Against internal photoemission, the conduction edges of insulators other than silica lay 0.5 eV too low on silicon, on average, and 0.5 eV too high on germanium. Barriers for holes were 0.7 eV too high on average, and Al₂O₃'s and HfO₂'s on silicon 0.9 to 2.3 eV too high. Nine of the alloy channels weren't compared, SiGe among them. The channel's gap, which the barrier for electrons subtracts, is unchecked, as are the density, the permittivity and the bonds.", "properties": {}}, "caveats": ["The potential feels no long-range field, and it sets where the ions near the interface end up, and so the interface's dipole. Melting eight pairs again in r²SCAN moved their mean barriers by up to 0.7 eV, and the standard errors leave that out.", "A stack has a gap if r²SCAN gives it over 0.3 eV at its one k-point. The others are averaged in, and the mean is unsound if they are the majority.", "By our own rule, a cell is partly crystallised if its cations' strongest Bragg peak is over half a perfect crystal's. Glassy ones have 0.15 to 0.4 of it, and some lie between.", "The hybrid's gaps of these glasses can miss those of real films by about 2 eV either way. Silica's is 9.9 eV against a measured 8.9 (Afanas'ev and Stesmans, 2000)."], "against_photoemission": "This very pair wasn't compared. In the check's SiO₂ on Si, the insulator's conduction edge over the channel's valence edge is 0.11 eV below the median of 3 series of measurements (whose values span 0.2 eV), and the barrier for holes is 1.13 eV above the median of 5 series of measurements (whose values span 0.5 eV). Nitrogen moves the valence edge, and this design may miss by another amount.", "this_stack": {"electron_barrier_ev": 3.064, "hole_barrier_ev": 3.215, "r2scan_gap_at_one_k_point_ev": 0.673}, "mean_of_all_stacks": {"electron_barrier_ev": 2.432, "hole_barrier_ev": 3.837, "percent_with_a_gap": 60.0}, "partly_crystallised": false, "strongest_bragg_peak_of_the_cations": 0.178, "mean_atom_of_the_channel_faces": {"bonds_to_insulator_anions": 1.875, "bonds_to_insulator_cations": 0.062, "bonds_along_the_face": 0.0, "share_with_under_four_bonds": 0.125}, "largest_force_left_ev_angstrom": 0.183, "quench_ps": 13.8, "structure_from_learned_potential": {"lattice_angstrom": [[10.88, 0.0, 0.0], [0.0, 10.88, 0.0], [0.0, 0.0, 33.351]], "sites_fractional": [["Si", 0.0451, 0.0213, 0.4111], ["Si", 0.2529, 0.218, 0.4044], ["Si", 0.9547, 0.467, 0.4128], ["Si", 0.2632, 0.786, 0.4083], ["Si", 0.461, 0.9738, 0.3958], ["Si", 0.7336, 0.2693, 0.4144], ["Si", 0.5364, 0.5328, 0.4165], ["Si", 0.7339, 0.74, 0.3925], ["Si", 0.1209, 0.3696, 0.3744], ["Si", 0.3637, 0.118, 0.3553], ["Si", 0.125, 0.8796, 0.3637], ["Si", 0.3718, 0.6244, 0.3756], ["Si", 0.615, 0.3805, 0.3691], ["Si", 0.8715, 0.1257, 0.3769], ["Si", 0.6163, 0.8787, 0.3593], ["Si", 0.8827, 0.616, 0.3653], ["Si", 0.9953, 0.2477, 0.3304], ["Si", 0.2408, 0.992, 0.3202], ["Si", 0.0011, 0.7494, 0.3259], ["Si", 0.2468, 0.4989, 0.3315], ["Si", 0.5002, 0.2526, 0.3253], ["Si", 0.7566, 0.0077, 0.3277], ["Si", 0.4904, 0.7382, 0.3261], ["Si", 0.7458, 0.4967, 0.3262], ["Si", 0.125, 0.125, 0.2854], ["Si", 0.375, 0.375, 0.2854], ["Si", 0.125, 0.625, 0.2854], ["Si", 0.375, 0.875, 0.2854], ["Si", 0.625, 0.125, 0.2854], ["Si", 0.875, 0.375, 0.2854], ["Si", 0.625, 0.625, 0.2854], ["Si", 0.875, 0.875, 0.2854], ["Si", 0.0, 0.0, 0.2447], ["Si", 0.25, 0.25, 0.2447], ["Si", 0.0, 0.5, 0.2447], ["Si", 0.25, 0.75, 0.2447], ["Si", 0.5, 0.0, 0.2447], ["Si", 0.75, 0.25, 0.2447], ["Si", 0.5, 0.5, 0.2447], ["Si", 0.75, 0.75, 0.2447], ["Si", 0.125, 0.375, 0.2039], ["Si", 0.375, 0.125, 0.2039], ["Si", 0.125, 0.875, 0.2039], ["Si", 0.375, 0.625, 0.2039], ["Si", 0.625, 0.375, 0.2039], ["Si", 0.875, 0.125, 0.2039], ["Si", 0.625, 0.875, 0.2039], ["Si", 0.875, 0.625, 0.2039], ["Si", 0.0, 0.25, 0.1631], ["Si", 0.25, 0.0, 0.1631], ["Si", 0.0, 0.75, 0.1631], ["Si", 0.25, 0.5, 0.1631], ["Si", 0.5, 0.25, 0.1631], ["Si", 0.75, 0.0, 0.1631], ["Si", 0.5, 0.75, 0.1631], ["Si", 0.75, 0.5, 0.1631], ["Si", 0.125, 0.125, 0.1223], ["Si", 0.375, 0.375, 0.1223], ["Si", 0.125, 0.625, 0.1223], ["Si", 0.375, 0.875, 0.1223], ["Si", 0.625, 0.125, 0.1223], ["Si", 0.875, 0.375, 0.1223], ["Si", 0.625, 0.625, 0.1223], ["Si", 0.875, 0.875, 0.1223], ["Si", 0.9974, 0.0008, 0.0803], ["Si", 0.2497, 0.2512, 0.0827], ["Si", 0.0099, 0.4947, 0.0813], ["Si", 0.2588, 0.7491, 0.0756], ["Si", 0.4902, 0.0041, 0.081], ["Si", 0.7544, 0.2478, 0.0859], ["Si", 0.5082, 0.4996, 0.0803], ["Si", 0.751, 0.749, 0.0788], ["Si", 0.1494, 0.382, 0.0386], ["Si", 0.3634, 0.1302, 0.0392], ["Si", 0.1217, 0.8845, 0.0365], ["Si", 0.4075, 0.6243, 0.0329], ["Si", 0.643, 0.3699, 0.0441], ["Si", 0.8729, 0.1379, 0.0421], ["Si", 0.62, 0.888, 0.0408], ["Si", 0.8808, 0.6079, 0.0403], ["Si", 0.0059, 0.2624, 0.0026], ["Si", 0.2063, 0.0468, 0.9936], ["Si", 0.0121, 0.7291, 0.0007], ["Si", 0.3217, 0.4624, 0.992], ["Si", 0.5099, 0.2515, 0.0048], ["Si", 0.7116, 0.0493, 0.0031], ["Si", 0.5391, 0.7678, 0.9866], ["Si", 0.7896, 0.453, 0.9955], ["O", 0.3899, 0.7647, 0.5532], ["O", 0.3945, 0.3941, 0.7861], ["O", 0.536, 0.5839, 0.7895], ["N", 0.6285, 0.2518, 0.4555], ["Ga", 0.6555, 0.2815, 0.508], ["Si", 0.5901, 0.162, 0.9262], ["Ga", 0.1171, 0.9807, 0.5505], ["Si", 0.782, 0.8676, 0.6817], ["O", 0.6704, 0.1577, 0.7125], ["O", 0.6792, 0.5776, 0.8554], ["O", 0.6345, 0.8752, 0.6752], ["O", 0.3411, 0.9244, 0.8809], ["O", 0.8357, 0.9915, 0.7016], ["N", 0.8434, 0.873, 0.9022], ["O", 0.3409, 0.037, 0.7576], ["Ga", 0.2719, 0.824, 0.9336], ["O", 0.0991, 0.1544, 0.983], ["Si", 0.8654, 0.152, 0.815], ["O", 0.993, 0.74, 0.4985], ["O", 0.2068, 0.1298, 0.8861], ["O", 0.7808, 0.2258, 0.8481], ["Si", 0.0645, 0.1682, 0.8769], ["O", 0.0593, 0.392, 0.7775], ["O", 0.335, 0.5004, 0.5408], ["Si", 0.7894, 0.1471, 0.5572], ["O", 0.2566, 0.0767, 0.6191], ["O", 0.9746, 0.0487, 0.8933], ["O", 0.3079, 0.8423, 0.8052], ["Si", 0.3933, 0.6014, 0.8861], ["N", 0.7083, 0.4336, 0.5252], ["O", 0.6465, 0.1843, 0.5519], ["O", 0.632, 0.8473, 0.508], ["O", 0.5679, 0.3135, 0.6647], ["O", 0.9045, 0.7559, 0.9679], ["Si", 0.178, 0.1944, 0.602], ["O", 0.7926, 0.9719, 0.971], ["O", 0.8034, 0.0119, 0.5377], ["Si", 0.4989, 0.8417, 0.6916], ["Si", 0.3678, 0.6004, 0.6595], ["O", 0.4928, 0.5378, 0.916], ["N", 0.9131, 0.364, 0.9726], ["O", 0.383, 0.4674, 0.6806], ["N", 0.0209, 0.1836, 0.8282], ["O", 0.8269, 0.011, 0.8344], ["Si", 0.9198, 0.8018, 0.5984], ["Si", 0.5884, 0.6605, 0.8272], ["Si", 0.983, 0.5106, 0.7886], ["N", 0.3727, 0.5633, 0.6086], ["O", 0.1308, 0.6595, 0.9807], ["Si", 0.9245, 0.715, 0.7369], ["N", 0.4436, 0.3658, 0.9743], ["Si", 0.9886, 0.7429, 0.8213], ["O", 0.9405, 0.7952, 0.778], ["Si", 0.3191, 0.0557, 0.908], ["O", 0.9616, 0.6577, 0.6039], ["O", 0.6041, 0.8778, 0.5768], ["N", 0.3597, 0.8985, 0.4266], ["Si", 0.1706, 0.7715, 0.6917], ["O", 0.8855, 0.686, 0.8512], ["O", 0.272, 0.3123, 0.5951], ["O", 0.4549, 0.2653, 0.8488], ["Si", 0.4669, 0.3589, 0.6988], ["Si", 0.6455, 0.5605, 0.5043], ["Si", 0.0015, 0.8885, 0.8937], ["O", 0.8445, 0.3703, 0.4255], ["Si", 0.4161, 0.6131, 0.5613], ["O", 0.0156, 0.2802, 0.904], ["N", 0.6725, 0.4945, 0.968], ["O", 0.2443, 0.8233, 0.7301], ["O", 0.4657, 0.7051, 0.6727], ["N", 0.9047, 0.402, 0.5919], ["Si", 0.6984, 0.2631, 0.6812], ["O", 0.7705, 0.6344, 0.4878], ["O", 0.0622, 0.2427, 0.629], ["Si", 0.9659, 0.4046, 0.9247], ["Si", 0.4065, 0.8553, 0.8422], ["O", 0.8495, 0.846, 0.6382], ["O", 0.3827, 0.2471, 0.7146], ["O", 0.0304, 0.8879, 0.5842], ["O", 0.1743, 0.8784, 0.6574], ["O", 0.1276, 0.1429, 0.5593], ["N", 0.487, 0.8468, 0.7436], ["Si", 0.808, 0.0143, 0.8819], ["O", 0.0859, 0.4924, 0.9262], ["O", 0.8221, 0.7893, 0.5609], ["O", 0.0967, 0.8457, 0.9257], ["O", 0.9982, 0.9204, 0.4454], ["N", 0.5611, 0.6334, 0.5401], ["O", 0.688, 0.9769, 0.7625], ["O", 0.6638, 0.7693, 0.9576], ["Si", 0.5927, 0.8853, 0.7816], ["Si", 0.267, 0.9953, 0.6603], ["Si", 0.2829, 0.15, 0.7326], ["O", 0.5463, 0.0714, 0.4202], ["Si", 0.7739, 0.0753, 0.7384], ["O", 0.0339, 0.7394, 0.7049], ["O", 0.4036, 0.941, 0.6702], ["O", 0.2181, 0.0891, 0.6937], ["Si", 0.1153, 0.2696, 0.7981], ["O", 0.8771, 0.4711, 0.8203], ["O", 0.0682, 0.6209, 0.8084], ["Si", 0.7233, 0.8895, 0.5459], ["O", 0.6348, 0.6437, 0.4091], ["O", 0.9783, 0.5394, 0.4553], ["Si", 0.5357, 0.4388, 0.7791], ["N", 0.2732, 0.6597, 0.9131], ["O", 0.9408, 0.523, 0.5329], ["O", 0.6886, 0.0692, 0.9037], ["N", 0.6066, 0.1469, 0.9781], ["N", 0.1677, 0.1081, 0.4299], ["Si", 0.3415, 0.888, 0.76], ["O", 0.6379, 0.3729, 0.8049], ["O", 0.5561, 0.521, 0.4659], ["O", 0.8584, 0.2538, 0.5276], ["N", 0.6135, 0.3086, 0.9113], ["O", 0.2321, 0.6501, 0.6718], ["O", 0.0467, 0.8517, 0.8484], ["Si", 0.845, 0.3967, 0.545], ["O", 0.8549, 0.1576, 0.5995], ["Si", 0.5616, 0.4283, 0.9404], ["O", 0.1705, 0.7444, 0.4452], ["O", 0.5122, 0.9393, 0.8201], ["N", 0.1764, 0.9229, 0.5028], ["O", 0.1775, 0.2064, 0.7596], ["Si", 0.0857, 0.8322, 0.4741], ["O", 0.453, 0.1151, 0.913], ["Si", 0.3569, 0.3615, 0.8325], ["O", 0.4123, 0.1095, 0.4844], ["O", 0.8033, 0.7516, 0.7116], ["Si", 0.9175, 0.6154, 0.4918], ["Si", 0.5356, 0.7906, 0.5428], ["Ga", 0.6255, 0.2968, 0.8532], ["O", 0.864, 0.4805, 0.8986], ["O", 0.9209, 0.5709, 0.7487], ["O", 0.2181, 0.31, 0.8307], ["Si", 0.4883, 0.1772, 0.4492], ["N", 0.4658, 0.7146, 0.8564], ["N", 0.8609, 0.1608, 0.7661], ["Si", 0.2766, 0.4571, 0.585], ["Si", 0.7947, 0.8374, 0.9495], ["Ga", 0.2806, 0.0124, 0.4672], ["O", 0.3481, 0.4912, 0.857], ["O", 0.5606, 0.4158, 0.7315], ["Si", 0.8262, 0.5514, 0.8575], ["N", 0.8308, 0.2999, 0.6651], ["O", 0.426, 0.8075, 0.9603], ["O", 0.1356, 0.505, 0.5855], ["N", 0.2697, 0.9954, 0.9514], ["Si", 0.9144, 0.2742, 0.6257], ["Si", 0.1955, 0.5706, 0.9466], ["O", 0.3819, 0.2672, 0.4281], ["O", 0.6605, 0.7707, 0.8041], ["Si", 0.9929, 0.5286, 0.5849]]}, "structure_after_r2scan": {"lattice_angstrom": [[10.88, 0.0, 0.0], [0.0, 10.88, 0.0], [0.0, 0.0, 33.351]], "sites_fractional": [["Si", 0.0454, 0.0196, 0.4122], ["Si", 0.253, 0.2148, 0.4056], ["Si", 0.9557, 0.4631, 0.4139], ["Si", 0.2635, 0.7846, 0.4084], ["Si", 0.4616, 0.9716, 0.3968], ["Si", 0.7357, 0.2676, 0.4156], ["Si", 0.539, 0.5314, 0.4182], ["Si", 0.7267, 0.7275, 0.3881], ["Si", 0.122, 0.3677, 0.3758], ["Si", 0.3643, 0.1163, 0.3563], ["Si", 0.1249, 0.8796, 0.3644], ["Si", 0.3725, 0.623, 0.3767], ["Si", 0.6156, 0.3785, 0.3706], ["Si", 0.8731, 0.1244, 0.3783], ["Si", 0.6174, 0.8797, 0.3598], ["Si", 0.8866, 0.6118, 0.3657], ["Si", 0.9957, 0.2475, 0.3309], ["Si", 0.2409, 0.992, 0.3204], ["Si", 0.0017, 0.7494, 0.3259], ["Si", 0.247, 0.4981, 0.3317], ["Si", 0.4996, 0.2519, 0.3256], ["Si", 0.7578, 0.0083, 0.3278], ["Si", 0.4908, 0.7369, 0.3264], ["Si", 0.7439, 0.4955, 0.3264], ["Si", 0.125, 0.125, 0.2854], ["Si", 0.375, 0.375, 0.2854], ["Si", 0.125, 0.625, 0.2854], ["Si", 0.375, 0.875, 0.2854], ["Si", 0.625, 0.125, 0.2854], ["Si", 0.875, 0.375, 0.2854], ["Si", 0.625, 0.625, 0.2854], ["Si", 0.875, 0.875, 0.2854], ["Si", 0.0, 0.0, 0.2447], ["Si", 0.25, 0.25, 0.2447], ["Si", 0.0, 0.5, 0.2447], ["Si", 0.25, 0.75, 0.2447], ["Si", 0.5, 0.0, 0.2447], ["Si", 0.75, 0.25, 0.2447], ["Si", 0.5, 0.5, 0.2447], ["Si", 0.75, 0.75, 0.2447], ["Si", 0.125, 0.375, 0.2039], ["Si", 0.375, 0.125, 0.2039], ["Si", 0.125, 0.875, 0.2039], ["Si", 0.375, 0.625, 0.2039], ["Si", 0.625, 0.375, 0.2039], ["Si", 0.875, 0.125, 0.2039], ["Si", 0.625, 0.875, 0.2039], ["Si", 0.875, 0.625, 0.2039], ["Si", 0.0, 0.25, 0.1631], ["Si", 0.25, 0.0, 0.1631], ["Si", 0.0, 0.75, 0.1631], ["Si", 0.25, 0.5, 0.1631], ["Si", 0.5, 0.25, 0.1631], ["Si", 0.75, 0.0, 0.1631], ["Si", 0.5, 0.75, 0.1631], ["Si", 0.75, 0.5, 0.1631], ["Si", 0.125, 0.125, 0.1223], ["Si", 0.375, 0.375, 0.1223], ["Si", 0.125, 0.625, 0.1223], ["Si", 0.375, 0.875, 0.1223], ["Si", 0.625, 0.125, 0.1223], ["Si", 0.875, 0.375, 0.1223], ["Si", 0.625, 0.625, 0.1223], ["Si", 0.875, 0.875, 0.1223], ["Si", 0.9963, 0.0006, 0.0807], ["Si", 0.2528, 0.2464, 0.0834], ["Si", 0.0134, 0.4918, 0.0821], ["Si", 0.2561, 0.7489, 0.0755], ["Si", 0.4923, 0.9999, 0.0821], ["Si", 0.7496, 0.2585, 0.0823], ["Si", 0.5007, 0.505, 0.081], ["Si", 0.7511, 0.7464, 0.0796], ["Si", 0.1523, 0.3783, 0.0402], ["Si", 0.3544, 0.1122, 0.0407], ["Si", 0.1141, 0.8778, 0.036], ["Si", 0.4029, 0.6259, 0.0324], ["Si", 0.6197, 0.3756, 0.0402], ["Si", 0.8738, 0.1395, 0.0427], ["Si", 0.6223, 0.8839, 0.0423], ["Si", 0.8845, 0.6075, 0.0415], ["Si", 0.0144, 0.2564, 0.0051], ["Si", 0.2003, 0.0342, 0.9937], ["Si", 0.0093, 0.7258, 0.9976], ["Si", 0.3166, 0.4549, 0.9954], ["Si", 0.4959, 0.2316, 0.0082], ["Si", 0.7158, 0.0432, 0.0064], ["Si", 0.5348, 0.7718, 0.9886], ["Si", 0.8181, 0.4508, 0.9975], ["O", 0.4011, 0.7593, 0.5588], ["O", 0.4104, 0.3783, 0.7932], ["O", 0.5547, 0.5628, 0.7943], ["N", 0.6298, 0.2482, 0.4565], ["Ga", 0.6579, 0.2772, 0.509], ["Si", 0.5851, 0.1454, 0.9314], ["Ga", 0.1232, 0.9737, 0.551], ["Si", 0.792, 0.8583, 0.6832], ["O", 0.6828, 0.1457, 0.7134], ["O", 0.6907, 0.5663, 0.8597], ["O", 0.6445, 0.8699, 0.6776], ["O", 0.3529, 0.9154, 0.8831], ["O", 0.848, 0.9788, 0.7047], ["N", 0.8409, 0.8843, 0.9024], ["O", 0.3539, 0.0226, 0.762], ["Ga", 0.2664, 0.8135, 0.9336], ["O", 0.1021, 0.1492, 0.9846], ["Si", 0.8837, 0.1268, 0.8168], ["O", 0.9968, 0.7362, 0.4993], ["O", 0.2261, 0.1315, 0.8849], ["O", 0.7852, 0.1728, 0.8581], ["Si", 0.0795, 0.1565, 0.879], ["O", 0.0674, 0.3817, 0.7791], ["O", 0.3447, 0.4955, 0.5434], ["Si", 0.8001, 0.1433, 0.5573], ["O", 0.2645, 0.0735, 0.6246], ["O", 0.0089, 0.0365, 0.8961], ["O", 0.3234, 0.8249, 0.8086], ["Si", 0.4173, 0.5896, 0.8932], ["N", 0.7141, 0.4276, 0.5267], ["O", 0.6567, 0.1786, 0.5527], ["O", 0.6365, 0.8438, 0.5105], ["O", 0.5783, 0.3056, 0.6684], ["O", 0.8957, 0.7491, 0.9669], ["Si", 0.1875, 0.1874, 0.6046], ["O", 0.7928, 0.9687, 0.9727], ["O", 0.814, 0.0064, 0.5389], ["Si", 0.5094, 0.8336, 0.6938], ["Si", 0.3803, 0.5906, 0.6627], ["O", 0.5184, 0.5343, 0.9269], ["N", 0.9282, 0.3621, 0.9736], ["O", 0.4015, 0.4621, 0.6864], ["N", 0.0313, 0.1759, 0.8306], ["O", 0.8465, 0.9855, 0.834], ["Si", 0.9284, 0.796, 0.5995], ["Si", 0.6017, 0.6476, 0.8306], ["Si", 0.9899, 0.4997, 0.7904], ["N", 0.3819, 0.5531, 0.6118], ["O", 0.1257, 0.6468, 0.9804], ["Si", 0.9306, 0.7017, 0.7384], ["N", 0.4338, 0.3505, 0.9777], ["Si", 0.9948, 0.7333, 0.823], ["O", 0.9418, 0.7811, 0.7798], ["Si", 0.3198, 0.0452, 0.9098], ["O", 0.9723, 0.6525, 0.6046], ["O", 0.6169, 0.8723, 0.5798], ["N", 0.3612, 0.8948, 0.4274], ["Si", 0.1812, 0.7597, 0.6952], ["O", 0.8979, 0.6749, 0.8555], ["O", 0.2815, 0.3055, 0.5975], ["O", 0.4585, 0.237, 0.8535], ["Si", 0.4805, 0.3478, 0.7035], ["Si", 0.651, 0.5544, 0.5055], ["Si", 0.0027, 0.8852, 0.8935], ["O", 0.8437, 0.3702, 0.4282], ["Si", 0.4261, 0.6064, 0.5646], ["O", 0.0254, 0.2678, 0.9061], ["N", 0.6661, 0.4313, 0.99], ["O", 0.2527, 0.8101, 0.7343], ["O", 0.477, 0.6983, 0.6743], ["N", 0.9119, 0.3971, 0.5928], ["Si", 0.71, 0.2521, 0.6823], ["O", 0.7753, 0.629, 0.4893], ["O", 0.0703, 0.2391, 0.6301], ["Si", 0.979, 0.3943, 0.9247], ["Si", 0.4205, 0.8421, 0.8457], ["O", 0.8587, 0.8386, 0.6397], ["O", 0.3955, 0.2354, 0.7188], ["O", 0.0386, 0.8841, 0.5862], ["O", 0.1845, 0.8691, 0.6617], ["O", 0.1413, 0.1335, 0.562], ["N", 0.4977, 0.8324, 0.7461], ["Si", 0.7861, 0.0171, 0.8779], ["O", 0.0964, 0.4842, 0.9236], ["O", 0.8308, 0.784, 0.5621], ["O", 0.0906, 0.8171, 0.9245], ["O", 0.0003, 0.9186, 0.4469], ["N", 0.569, 0.6279, 0.5422], ["O", 0.6964, 0.9651, 0.7646], ["O", 0.6592, 0.7682, 0.9585], ["Si", 0.604, 0.8704, 0.7835], ["Si", 0.275, 0.988, 0.6646], ["Si", 0.2972, 0.1375, 0.7374], ["O", 0.5461, 0.0673, 0.4221], ["Si", 0.7827, 0.0633, 0.7405], ["O", 0.0444, 0.7252, 0.708], ["O", 0.4125, 0.9344, 0.6742], ["O", 0.2268, 0.0777, 0.6995], ["Si", 0.1273, 0.2655, 0.802], ["O", 0.8883, 0.4589, 0.8238], ["O", 0.0742, 0.6109, 0.8098], ["Si", 0.7323, 0.8852, 0.5473], ["O", 0.6354, 0.6475, 0.4147], ["O", 0.9837, 0.535, 0.4564], ["Si", 0.5525, 0.4172, 0.7853], ["N", 0.29, 0.6468, 0.9167], ["O", 0.9465, 0.519, 0.5339], ["O", 0.6617, 0.0448, 0.9045], ["N", 0.6047, 0.1359, 0.983], ["N", 0.1675, 0.106, 0.4316], ["Si", 0.3531, 0.8731, 0.7633], ["O", 0.652, 0.3485, 0.8128], ["O", 0.5591, 0.5137, 0.4678], ["O", 0.8695, 0.25, 0.5284], ["N", 0.6174, 0.2941, 0.9174], ["O", 0.2445, 0.6386, 0.6757], ["O", 0.0527, 0.8442, 0.8485], ["Si", 0.8516, 0.3917, 0.5458], ["O", 0.8629, 0.1532, 0.6002], ["Si", 0.5592, 0.406, 0.9484], ["O", 0.1719, 0.7409, 0.4453], ["O", 0.5273, 0.9238, 0.8232], ["N", 0.1806, 0.9175, 0.5033], ["O", 0.1996, 0.1988, 0.7664], ["Si", 0.0884, 0.8285, 0.4745], ["O", 0.443, 0.113, 0.923], ["Si", 0.3687, 0.3452, 0.839], ["O", 0.4132, 0.106, 0.4861], ["O", 0.8116, 0.7395, 0.7122], ["Si", 0.9224, 0.6112, 0.4926], ["Si", 0.5456, 0.7852, 0.5464], ["Ga", 0.6265, 0.2734, 0.86], ["O", 0.8677, 0.4675, 0.9022], ["O", 0.9238, 0.5578, 0.7509], ["O", 0.223, 0.3174, 0.8357], ["Si", 0.4889, 0.1742, 0.4506], ["N", 0.4824, 0.7019, 0.8613], ["N", 0.8641, 0.1515, 0.7695], ["Si", 0.2847, 0.45, 0.587], ["Si", 0.7903, 0.8389, 0.9485], ["Ga", 0.2823, 0.0098, 0.4672], ["O", 0.385, 0.4676, 0.8671], ["O", 0.5755, 0.3938, 0.7379], ["Si", 0.837, 0.5408, 0.8606], ["N", 0.8414, 0.2931, 0.6667], ["O", 0.4199, 0.8147, 0.9636], ["O", 0.1435, 0.4975, 0.5863], ["N", 0.2523, 0.9831, 0.9501], ["Si", 0.9225, 0.269, 0.6264], ["Si", 0.2009, 0.5601, 0.9475], ["O", 0.3807, 0.2631, 0.4301], ["O", 0.6724, 0.7556, 0.806], ["Si", 0.001, 0.5229, 0.5853]]}, "definitions": "The barrier for holes is the channel's valence edge less the insulator's, and that for electrons is the insulator's conduction edge less the channel's. By our own rule, the glass's valence edge passes over one filled level for every 20 anions, which in oxides usually puts it 0.2 to 0.7 eV under the highest, and with nitrogen can put it further. Its conduction edge passes over up to as many empty levels that are spread over fewer than ten atoms.", "run_times": ["r²SCAN and HSE06 on the channel's crystal in our DFT code (8 atoms): 26 s on 16 vCPUs (Intel Xeon).", "melt, quench and vibrations of the glass with PET-MAD, 6 runs (119 atoms): 2,761 to 3,071 s each on 4 vCPUs (AMD EPYC).", "r²SCAN relaxation of the glass in our DFT code, 5 runs (119 atoms): 201 to 391 s each on 16 vCPUs (Intel Xeon).", "levels of the glass in our DFT code, once with HSE06 and twice with dielectric-dependent PBE0, 5 runs (119 atoms): 186 to 902 s each on 16 vCPUs (AMD EPYC, Intel Xeon).", "r²SCAN relaxation of the glass in our DFT code, with no result: 1,004 s on 16 vCPUs (Intel Xeon).", "melt and quench of the insulator on the channel with PET-MAD, 10 runs (241 atoms): 746 to 1,467 s each on 16 vCPUs (AMD EPYC, Intel Xeon).", "r²SCAN relaxation of the stack in our DFT code, 10 runs (241 atoms): 98 to 322 s each on 16 vCPUs (AMD EPYC, Intel Xeon)."]}